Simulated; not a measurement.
{"film": "amorphous Ga–Zn oxide (Ga:Zn = 1:5)", "defect": "one added H", "method": "Plane-wave PAW DFT in VASP 6.6.1, with the potentials In_d, Ga_d_GW, Zn, O and H, at 450 eV, in a periodic amorphous cell of about 72 metal atoms, made self-consistent at the one k-point (¼, ¼, ¼). Each run begins with a rough one in PBEsol, which in a charged cell gives a BRMIX warning, as it starts from neutral atoms. Every run is a single point at a structure that r²SCAN relaxed in our DFT code, in a cell that a learned potential had quenched. A defect's structure is a minimum from a search about one site. It needn't be the lowest there, nor its charge the stable one. The cell has one defect for about 100 O, and a uniform background cancels any charge. Its O are matched to the perfect film's by the least movement, which also names any vacant site, and a distance from the defect is from the nearest of that site and its H. r²SCAN and LAK are meta-GGAs, and HSE06 is a screened hybrid. A quadrupole coupling, as NMR sees it, is C_Q = eQV_zz/h, where V_zz is the largest principal value in size of the electric field gradient at the nucleus, with the atoms at rest and no spin. η is that tensor's asymmetry, from 0 to 1, and near 1 the sign of C_Q means little. Q is 2.85783 for ²H, −25.58 for ¹⁷O, 772 for ¹¹⁵In, 107 for ⁷¹Ga and 122 for ⁶⁷Zn, in mb (Pyykkö, Mol. Phys. 116, 1328, 2018), the last good to 8%. The cores are frozen, so their polarisation is left out. The atoms described are any H, any hydroxyl's O, the nearest metal to any H on metal and, where electrons are trapped, the nearby metal or pair of metals whose spheres gain most s electrons in r²SCAN. Beside an H, those must also match the metals that hold the electrons in our DFT code. If that leaves no O or no metal, the most changed one is added, which is that within 4 Å whose 1s level the defect moves most, up or down. In, Ga and Zn count as bonded to O within 2.65, 2.35 and 2.5 Å, and to H within 2.45, 2.2 and 2.25, and H to O within 1.3.", "film's_making": "The film is modelled by 7 cubic, periodic and stoichiometric cells of 150 atoms, with no surface and no hydrogen of their own. A learned potential cooled each from a melt, at 30 K/ps from 1,900 to 700 K, at no pressure. Most compositions were cooled more slowly, but those like this one then tend to crystallise. 1 more of this film's cells was dropped for beginning to crystallise. r²SCAN relaxed the cells to zero pressure, though a cube keeps a shear stress of about 1 GPa, and aged them: it put a vacancy (neutral, and +2) or a proton at each O, or a hydride beside each metal atom, relaxed, undid that and relaxed again, and kept any form that was over 0.04 eV lower with no O–O or metal–metal bond. A wider search can still find lower ones. A sputtered or ALD film isn't made so, and its structure may differ.", "known_errors": "Against PySCF's r²SCAN with all electrons in 11 small molecules, the gradients at In, Ga and Zn were on average 10 to 12% too small with the usual potentials, and 2 to 4% with semicore ones, which free the next s and p shells. With either they were about 4% too small at O, and 3% too large at H. In four cells of amorphous InGaZnO₄, semicore potentials raised In's by 10%, Ga's by 9% and Zn's by 4%. No value here is corrected for that. In five defects' cells with the usual potentials, a cutoff of 600 eV or four k-points moved an element's in r²SCAN by under 1% on average. No larger cell was tried, and no second code has repeated a film.", "lab_check": "Against seven measured couplings of Zn, Ga and O in crystalline oxides and hydroxides, r²SCAN's median miss was 20%, which misses our bar of 15%, LAK's 20% and HSE06's 18%. r²SCAN's were 20 to 26% too small at three Ga, 43% at the one Zn, and up to 17% too large at three O. With semicore potentials, which we tried afterwards, its median miss was 18%. We found none at In or H, or in a film.", "series": "Quadrupole couplings: added H atoms in amorphous Ga–Zn oxide (Ga:Zn = 1:5)", "cell": {"name": "cell 7, site 124", "atoms_with_no_defect": "Ga12 Zn60 O78", "side_Å": 12.29, "film's_density_g/cm³": 5.27}, "charge": "−1", "hydrogen_is": "H on metal", "atoms_within_4_Å_of_the_defect_or_described_below,_by_their_numbers_in_this_cell,_xyz_in_Å": "H 150: 0.00 0.00 0.00; Zn 59: -0.65 0.37 -1.43; Zn 20: 0.61 1.26 0.91; O 89: -1.10 1.74 1.82; O 133: 1.36 -1.95 1.40; O 87: 2.12 1.78 -0.34; O 81: -0.63 -1.42 -2.36; O 124: -2.46 1.07 -1.04; O 107: 2.25 -1.33 -1.31; O 119: 2.03 0.80 2.31; Ga 1: 1.43 -0.87 2.90; Zn 36: -2.61 2.08 0.58; O 132: -0.38 1.12 -3.23; Zn 57: -1.74 0.25 2.97; Ga 7: -1.99 -2.42 -1.59; Ga 5: 2.76 -2.23 0.14; Zn 24: 3.06 0.46 -1.75; O 115: -2.51 -2.63 0.21; Zn 52: 1.19 -2.23 -2.70; O 137: -0.18 -0.67 3.77", "about_this_form": ["This form came from a search for H on metal, which usually isn't the lowest at this charge: in r²SCAN a hydroxyl beside a metal–metal bond is often lower.", "The film doesn't go back once this defect is undone, so its changes include a lasting rearrangement."], "nuclei": [{"nucleus": "²H of atom 150", "is": "an H on metal", "neighbours_(and_how_many_O_each_metal_has)": "Zn at 1.61 Å (3 O), Zn at 1.67 Å (3 O); nearest O at 2.75 and 2.76 Å", "C_Q_MHz": {"r²SCAN": 0.068, "LAK": 0.07, "HSE06": 0.07}, "η": {"r²SCAN": 0.5, "LAK": 0.49, "HSE06": 0.51}}, {"nucleus": "¹⁷O of atom 137", "is": "the most changed O within 4 Å", "neighbours_(and_how_many_O_each_metal_has)": "Ga at 1.84 Å (4 O), Zn at 1.98 Å (4 O), Zn at 2.06 Å (4 O), Zn at 2.09 Å (4 O)", "from_the_defect_Å": 3.83, "in_the_perfect_film": "Ga at 1.79 Å (4 O), Zn at 1.92 Å (4 O), Zn at 1.95 Å (4 O)", "moved_from_there_Å": 0.34, "in_the_perfect_film_in_r²SCAN": {"C_Q_MHz": -3.75, "η": 0.9}, "C_Q_MHz": {"r²SCAN": -2.83, "LAK": -2.68, "HSE06": -2.97}, "η": {"r²SCAN": 0.57, "LAK": 0.52, "HSE06": 0.56}}, {"nucleus": "⁶⁷Zn of atom 59", "is": "the nearest metal to an H on metal", "neighbours": "O at 1.97, 1.97 and 2.03 Å; H at 1.61 Å; nearest metal Zn at 2.76 Å", "from_the_defect_Å": 1.61, "in_the_perfect_film": "O at 1.91, 1.99, 2.00 and 2.03 Å; nearest metal Zn at 2.76 Å", "moved_from_there_Å": 0.3, "in_the_perfect_film_in_r²SCAN": {"C_Q_MHz": -17.7, "η": 0.65}, "C_Q_MHz": {"r²SCAN": 23.8, "LAK": 24.4, "HSE06": 24.3}, "η": {"r²SCAN": 0.6, "LAK": 0.6, "HSE06": 0.65}}], "other_atoms_within_4_Å": {"columns": "the atom (and its neighbours), its distance from the defect in Å, C_Q in MHz in the perfect film in r²SCAN, the same here in r²SCAN, LAK and HSE06, and η here in r²SCAN", "rows": ["Zn 20 (3 O and 1 H, was 4 O) 1.67 27.4 27.5 27.8 27.9 0.35", "O 89 (Zn4) 2.75 -2.14 -1.93 -1.86 -1.97 0.64", "O 133 (Ga3) 2.76 4.42 4.97 4.70 5.11 0.33", "O 87 (Zn4, was Zn3) 2.79 2.53 1.38 1.34 1.39 0.71", "O 81 (GaZn3) 2.83 3.51 -2.93 -2.85 -3.02 0.87", "O 124 (Zn4) 2.88 2.55 2.28 2.11 2.39 0.43", "O 107 (GaZn2) 2.92 6.11 6.43 6.14 6.52 0.68", "O 119 (GaZn3) 3.18 -2.55 3.15 2.86 3.33 0.86", "Ga 1 (4 O) 3.35 -22.7 6.8 6.7 7.0 0.18", "Zn 36 (4 O) 3.39 16.0 17.9 18.2 18.3 0.38", "O 132 (Zn4) 3.44 2.90 1.33 1.21 1.42 0.66", "Zn 57 (4 O) 3.45 25.2 22.6 23.0 22.9 0.93", "Ga 7 (4 O) 3.51 -12.7 14.2 14.1 14.6 0.50", "Ga 5 (4 O) 3.56 34.3 31.9 32.0 33.1 0.87", "Zn 24 (5 O, was 4 O) 3.56 -33.1 15.6 16.0 15.7 0.82", "O 115 (Ga2Zn) 3.64 4.70 -5.29 -5.00 -5.50 0.90", "Zn 52 (4 O) 3.70 14.0 -11.3 -11.5 -11.6 0.42"]}, "run_times": ["r²SCAN ground state, with core levels and field gradients, in VASP, 2 runs (150 to 151 atoms): 347 to 501 s each on 16 vCPUs (Intel Xeon).", "LAK ground state, with core levels and field gradients, in VASP (151 atoms): 630 s on 16 vCPUs (AMD EPYC).", "HSE06 ground state, with core levels and field gradients, in VASP (151 atoms): 2,728 s on 16 vCPUs (Intel Xeon)."]}